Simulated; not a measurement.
{"formula": "Ca2PtCu4Ge3", "space_group": "P-4m2", "property": "orbital make-up of the electronic states", "method": {"name": "r²SCAN, with Löwdin's projections of the states", "program": "our DFT code", "known_error": "In our tests on 61 crystals, our DFT code and VASP agreed within 0.05 eV on a centre and 1 point on a share nine times in ten, but another choice of orbitals often changes a share by 10 to 60% of itself, and typically moves a centre by 0.1 eV, or by 0.3 for an early metal's d and 0.7 for a metal's p."}, "notes": ["Our DFT code projects the states on free atoms' orbitals, made orthogonal by Löwdin's method, and our own script averages over energy, so counts and shares are approximate.", "A shell's centre is the mean energy of the middle 80% of its filled states, over all its element's atoms, and its marks are the means around their 10% and 90% points. Its count includes its share of the bonds, so a formally empty shell has one too.", "Energies are from the Fermi level, and states are counted down to −12 eV, or −17 for Ge 4s and Ge 4p. A shell may have gaps between its marks, so its centre is a mean and needn't be a level. Weight in a distant band can pull a mark far out, and the centre too.", "Densities of states are of both spins, and are converged to about 5%, except beside narrow peaks and in dips. Those at the Fermi level are averaged over about 0.1 eV, so beside a steep edge they take in its tail.", "The rest of the states lies in shells that aren't named, such as most elements' outer s, or in no orbital, as between the atoms. Most metals' empty p shells aren't projected on, so their neighbours' counts and shares take in part of that weight.", "The empty d shell of Ca is projected on for the shares, and not for the counts.", "The d shell of Ca is wide enough to take in part of the neighbours' states, so its weight at the Fermi level can be too high.", "These states are calculated without spin–orbit coupling, which would split Pt 5d."], "values": {"filled_shells": {"Pt 5d": {"electrons_per_atom": 9.2, "centre_eV": -3.19, "lower_mark_eV": -4.9, "upper_mark_eV": -1.2}, "Cu 3d": {"electrons_per_atom": 9.7, "centre_eV": -3.32, "lower_mark_eV": -4.4, "upper_mark_eV": -2.0}, "Ge 4s": {"electrons_per_atom": 1.6, "centre_eV": -8.78, "lower_mark_eV": -10.3, "upper_mark_eV": -2.7}, "Ge 4p": {"electrons_per_atom": 3.5, "centre_eV": -3.04, "lower_mark_eV": -5.5, "upper_mark_eV": -0.5}}, "states_at_the_fermi_level_per_eV_per_atom": 0.36, "mean_states_per_eV_per_atom_in_ranges_from_the_fermi_level": {"−1.5 to 0 eV": 0.52, "−0.3 to 0 eV": 0.38, "0 to 0.3 eV": 0.36, "0 to 1.5 eV": 0.33}, "shares_at_the_fermi_level_percent": {"Ge 4p": 46, "Cu 3d": 16, "Ca 3d": 14, "Pt 5d": 10, "Ge 4s": 3, "the rest": 11}, "states_at_the_fermi_level_per_eV_per_atom_of_its_element": {"Ca 3d": 0.26, "Pt 5d": 0.36, "Cu 3d": 0.14, "Ge 4s": 0.034, "Ge 4p": 0.56}}, "structure": {"cell": {"a": 4.084, "c": 10.279}, "sites": [["Ca", "2g", 0, 0.5, 0.2518], ["Pt", "1a", 0, 0, 0], ["Cu", "1c", 0.5, 0.5, 0.5], ["Cu", "1d", 0, 0, 0.5], ["Cu", "2g", 0, 0.5, 0.8584], ["Ge", "1b", 0.5, 0.5, 0], ["Ge", "2g", 0, 0.5, 0.6288]], "relaxed_in": "r²SCAN", "starting_structure": "a calculated one from the Alexandria database"}, "ground_state": {"method": "r²SCAN", "program": "our DFT code", "energy_above_hull_meV_per_atom": 99, "magnetic_order": "none"}, "notes_on_the_results": {"notes": ["Within 1.5 eV of the Fermi level the density of states, per eV and atom and averaged over about 0.1 eV, is highest (0.75) at −1.15 eV. Within 1.5 eV of the Fermi level it is lowest (0.22) at +1.35 eV."]}, "run_times": {"this_property": ["Our DFT code, r²SCAN single point with density of states, 2 runs (10 atoms, 324 k-points, 1,792-point k-mesh for the density of states): 37 to 45 s each on 16 vCPUs (Intel Xeon).", "Of these, the runs added for the analysis of the shells (methods run: r²SCAN) used 12 vCPU-minutes.", "Of these, the runs added for the analysis of the Fermi level (methods run: r²SCAN) used 9.9 vCPU-minutes.", "A calculation may also rest on runs that weren't added for it."]}}